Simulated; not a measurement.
{"material": "amorphous Al₀.₈Sc₀.₂O₁.₀₉N₀.₂₇ on GaN", "family": "amorphous insulators on GaN and silicon carbide", "design": {"channel": "GaN", "host": "Al", "guest": "Sc", "share": 0.2, "nitrogen": 0.2}, "what": "one cell of amorphous Al₀.₈Sc₀.₂O₁.₀₉N₀.₂₇", "formula": "Al44Sc11N15O60", "method": "Quenched from the melt with the learned potential PET-MAD, which also gave the vibrations, and relaxed with its cell in r²SCAN (our DFT code). The gap with vibrations is from one snapshot, so its difference from the gap at rest is noisy. A gap is at Γ. It passes over one filled level for every 20 anions, and up to as many empty ones that are spread over fewer than ten atoms. The optical permittivity is from r²SCAN in VASP.", "check_against_measurements": {"summary": "Barriers for holes were compared with 18 photoemission values from three groups, mostly of simple oxides on GaN. A change of insulator within one group's values was 0.63 eV off, against 1.03 eV for predicting no change, but among the metal oxides alone it was hardly better than predicting no change. Barriers for electrons failed the same check (1.6 eV off, no better than no change), and oxynitrides, the interface's own dipole and the other properties are unchecked.", "properties": {"barrier for holes": {"bar": "missed, with an error in a change of 0.63 eV, where 0.5 was allowed and predicting no change gives 1.03", "least_change_taken_as_resolved": "0.65 eV"}}, "failed": {"barrier for electrons": "an error in a change of 1.63 eV, against a bar of 0.50 and 1.60 for predicting no change"}}, "known_limit": "Against 12 measured cases on GaN and SiC, ten of this method's conduction edges were within about 0.8 eV, as often high as low. MgO's was about 3 eV too low, and that of an oxide of Al and Ti 1.5 eV too high. So a change in the barrier for electrons between insulators was no better than predicting none.", "caveats": ["By our own rule, a cell is partly crystallised if its cations' strongest Bragg peak is over half a perfect crystal's. Glassy ones have 0.15 to 0.4 of it, and some lie between.", "The hybrid's gaps of these glasses can miss those of real films by about 2 eV either way. Silica's is 9.9 eV against a measured 8.9 (Afanas'ev and Stesmans, 2000), and MgO's barriers on GaN are 2.3 eV for holes and 0.1 for electrons, against a measured 1.2 and 2.8 (Supardan and colleagues, 2019)."], "quench_ps": 13.8, "partly_crystallised": false, "gap_ev": {"r2scan": 3.646, "hse06": 4.524, "dielectric_dependent_pbe0": 5.733, "dielectric_dependent_pbe0_with_vibrations": 5.513}, "cations": {"Al": {"anions_around": 4.136, "median_bond_angstrom": 1.806}, "Sc": {"anions_around": 5.727, "median_bond_angstrom": 2.143}}, "largest_force_left_ev_angstrom": 0.017, "structure_from_learned_potential": {"lattice_angstrom": [[11.534, 0.0, 0.0], [0.0, 11.534, 0.0], [0.0, 0.0, 11.534]], "sites_fractional": [["Al", 0.6408, 0.2794, 0.7431], ["Al", 0.7613, 0.4516, 0.8371], ["Al", 0.575, 0.0171, 0.7058], ["O", 0.0464, 0.6546, 0.1223], ["O", 0.1168, 0.4298, 0.6747], ["Al", 0.9868, 0.4735, 0.5729], ["Al", 0.4327, 0.1348, 0.1437], ["Al", 0.1108, 0.9671, 0.5087], ["N", 0.3129, 0.7313, 0.1024], ["N", 0.5103, 0.9251, 0.8177], ["O", 0.6195, 0.4462, 0.772], ["Al", 0.8185, 0.9402, 0.6006], ["O", 0.0543, 0.1443, 0.1738], ["O", 0.2952, 0.9323, 0.9533], ["O", 0.5135, 0.5781, 0.1286], ["N", 0.0062, 0.382, 0.1382], ["O", 0.4466, 0.1179, 0.9869], ["Al", 0.9737, 0.7824, 0.1799], ["Al", 0.5988, 0.5561, 0.6673], ["N", 0.6236, 0.1358, 0.8015], ["Al", 0.0826, 0.9866, 0.1864], ["N", 0.6955, 0.0341, 0.006], ["O", 0.5698, 0.7774, 0.4658], ["O", 0.3254, 0.4253, 0.4101], ["O", 0.8819, 0.2115, 0.3331], ["Al", 0.9981, 0.2727, 0.2542], ["O", 0.2736, 0.5643, 0.7845], ["O", 0.9045, 0.8403, 0.6798], ["O", 0.3921, 0.987, 0.1788], ["Sc", 0.4249, 0.4631, 0.2023], ["O", 0.0744, 0.6673, 0.6995], ["O", 0.696, 0.7375, 0.9134], ["O", 0.2591, 0.32, 0.8396], ["Al", 0.62, 0.7686, 0.6064], ["O", 0.5449, 0.4144, 0.3157], ["O", 0.2166, 0.5353, 0.2364], ["Al", 0.5296, 0.1193, 0.4687], ["O", 0.4722, 0.073, 0.6058], ["O", 0.0678, 0.2015, 0.708], ["Al", 0.1756, 0.4525, 0.3674], ["Al", 0.5615, 0.042, 0.9236], ["O", 0.8094, 0.9129, 0.4515], ["Sc", 0.9304, 0.3039, 0.7461], ["Al", 0.3516, 0.9292, 0.8085], ["O", 0.6688, 0.9124, 0.6379], ["O", 0.7313, 0.3804, 0.4192], ["O", 0.9427, 0.6685, 0.8933], ["Al", 0.5621, 0.7019, 0.3314], ["Al", 0.1821, 0.57, 0.6409], ["Al", 0.1376, 0.9513, 0.9496], ["O", 0.3054, 0.8179, 0.3444], ["Al", 0.0654, 0.8242, 0.6894], ["Sc", 0.8815, 0.0296, 0.3467], ["Al", 0.812, 0.6671, 0.9842], ["N", 0.1322, 0.294, 0.3466], ["Al", 0.1875, 0.2965, 0.7035], ["O", 0.7427, 0.0106, 0.234], ["O", 0.2681, 0.9865, 0.5071], ["Al", 0.0857, 0.2272, 0.4923], ["O", 0.799, 0.4846, 0.2066], ["O", 0.6871, 0.6149, 0.3317], ["N", 0.8914, 0.4812, 0.7397], ["N", 0.0741, 0.878, 0.0726], ["Sc", 0.6906, 0.8757, 0.1051], ["O", 0.423, 0.6215, 0.3355], ["Al", 0.316, 0.0897, 0.6148], ["O", 0.4819, 0.9993, 0.3899], ["Al", 0.9843, 0.0748, 0.7269], ["Al", 0.2522, 0.4652, 0.8982], ["O", 0.7149, 0.6527, 0.6431], ["Al", 0.6869, 0.4634, 0.3028], ["Al", 0.0985, 0.5122, 0.1236], ["O", 0.3435, 0.4841, 0.0182], ["O", 0.035, 0.0862, 0.4548], ["O", 0.7697, 0.2972, 0.827], ["Sc", 0.0992, 0.7211, 0.9665], ["O", 0.6018, 0.8204, 0.2479], ["N", 0.8218, 0.7429, 0.1257], ["O", 0.0023, 0.3468, 0.8952], ["O", 0.9777, 0.9155, 0.2688], ["Al", 0.4076, 0.6267, 0.0274], ["O", 0.1969, 0.0222, 0.2779], ["N", 0.1054, 0.5387, 0.4757], ["O", 0.3042, 0.0702, 0.7661], ["O", 0.8619, 0.0857, 0.6303], ["O", 0.4787, 0.2614, 0.4775], ["Sc", 0.8829, 0.6625, 0.7004], ["Al", 0.0175, 0.6768, 0.4533], ["O", 0.2927, 0.2098, 0.1145], ["N", 0.3184, 0.6306, 0.5778], ["Al", 0.3389, 0.9774, 0.3291], ["Al", 0.8485, 0.3956, 0.0897], ["Al", 0.588, 0.3665, 0.4771], ["O", 0.3113, 0.8206, 0.7092], ["O", 0.1043, 0.8514, 0.8409], ["O", 0.1188, 0.5252, 0.961], ["Al", 0.7665, 0.1508, 0.9133], ["Al", 0.9707, 0.5039, 0.8898], ["O", 0.5256, 0.8537, 0.0311], ["O", 0.9437, 0.6905, 0.3174], ["O", 0.569, 0.1854, 0.1826], ["O", 0.4378, 0.687, 0.8891], ["O", 0.9593, 0.3189, 0.5448], ["Sc", 0.2806, 0.797, 0.5217], ["O", 0.6645, 0.2955, 0.5981], ["Sc", 0.6441, 0.932, 0.3742], ["Sc", 0.9958, 0.2132, 0.0056], ["Al", 0.7048, 0.1328, 0.1361], ["Al", 0.301, 0.6939, 0.2526], ["O", 0.0838, 0.9797, 0.6625], ["N", 0.2428, 0.2284, 0.5664], ["Al", 0.816, 0.6389, 0.2474], ["O", 0.6791, 0.1073, 0.4499], ["N", 0.8199, 0.5028, 0.9727], ["Al", 0.2095, 0.1774, 0.2443], ["O", 0.343, 0.1714, 0.3259], ["Al", 0.3311, 0.2732, 0.4393], ["Al", 0.5553, 0.7887, 0.8928], ["Al", 0.37, 0.6771, 0.7367], ["Al", 0.3982, 0.5472, 0.4756], ["N", 0.8135, 0.2358, 0.062], ["O", 0.5305, 0.4964, 0.5416], ["O", 0.9095, 0.606, 0.5391], ["O", 0.9114, 0.1215, 0.8573], ["O", 0.5189, 0.6871, 0.6927], ["Al", 0.3791, 0.8742, 0.0753], ["N", 0.1005, 0.8077, 0.5127], ["Sc", 0.7993, 0.2354, 0.489], ["O", 0.1286, 0.1026, 0.9481], ["Sc", 0.2892, 0.1663, 0.9315]]}, "structure_after_r2scan": {"lattice_angstrom": [[11.544, -0.036, -0.34], [-0.036, 11.261, 0.143], [-0.34, 0.143, 11.987]], "sites_fractional": [["Al", 0.6428, 0.2867, 0.7332], ["Al", 0.7501, 0.4607, 0.852], ["Al", 0.563, 0.0179, 0.702], ["O", 0.0528, 0.654, 0.1347], ["O", 0.1082, 0.4473, 0.6505], ["Al", 0.0093, 0.4635, 0.5229], ["Al", 0.4402, 0.124, 0.1203], ["Al", 0.091, 0.9549, 0.5251], ["N", 0.3396, 0.7033, 0.1001], ["N", 0.5085, 0.9235, 0.8189], ["O", 0.6139, 0.4491, 0.7682], ["Al", 0.8113, 0.9519, 0.6023], ["O", 0.0323, 0.1329, 0.1711], ["O", 0.3009, 0.9151, 0.952], ["O", 0.5371, 0.5218, 0.1189], ["N", 0.0064, 0.379, 0.1371], ["O", 0.4363, 0.1237, 0.9727], ["Al", 0.9738, 0.7805, 0.1809], ["Al", 0.602, 0.5619, 0.6643], ["N", 0.6107, 0.1421, 0.791], ["Al", 0.094, 0.99, 0.1928], ["N", 0.683, 0.0433, 0.0058], ["O", 0.5816, 0.7929, 0.4651], ["O", 0.3202, 0.4335, 0.4347], ["O", 0.886, 0.2132, 0.3283], ["Al", 0.0044, 0.2642, 0.2485], ["O", 0.2663, 0.5704, 0.7934], ["O", 0.8914, 0.841, 0.6816], ["O", 0.4047, 0.9728, 0.1575], ["Sc", 0.4669, 0.3752, 0.1676], ["O", 0.0677, 0.6812, 0.7067], ["O", 0.7015, 0.7242, 0.8862], ["O", 0.2474, 0.3305, 0.8248], ["Al", 0.6176, 0.7781, 0.6057], ["O", 0.5405, 0.3932, 0.3235], ["O", 0.2306, 0.5206, 0.2274], ["Al", 0.4927, 0.1254, 0.4627], ["O", 0.4535, 0.0582, 0.5972], ["O", 0.0547, 0.215, 0.7271], ["Al", 0.1863, 0.4457, 0.3525], ["Al", 0.556, 0.0525, 0.9099], ["O", 0.8063, 0.9482, 0.4546], ["Sc", 0.9145, 0.3245, 0.7504], ["Al", 0.3487, 0.9186, 0.8125], ["O", 0.6641, 0.9237, 0.6386], ["O", 0.7345, 0.383, 0.4194], ["O", 0.9538, 0.6769, 0.9143], ["Al", 0.5671, 0.7101, 0.3432], ["Al", 0.1794, 0.5889, 0.6645], ["Al", 0.1484, 0.957, 0.9665], ["O", 0.2901, 0.8008, 0.3241], ["Al", 0.045, 0.8331, 0.7259], ["Sc", 0.8929, 0.0318, 0.3327], ["Al", 0.8147, 0.6763, 0.9781], ["N", 0.1419, 0.2832, 0.3403], ["Al", 0.1681, 0.3079, 0.6948], ["O", 0.7358, 0.026, 0.2327], ["O", 0.2443, 0.9724, 0.5294], ["Al", 0.0902, 0.2203, 0.4768], ["O", 0.7883, 0.4778, 0.2076], ["O", 0.6814, 0.6154, 0.3206], ["N", 0.8743, 0.4971, 0.7642], ["N", 0.093, 0.8795, 0.0855], ["Sc", 0.6864, 0.8834, 0.1157], ["O", 0.4315, 0.6297, 0.3505], ["Al", 0.3021, 0.08, 0.6179], ["O", 0.467, 0.9948, 0.3771], ["Al", 0.9736, 0.0851, 0.7354], ["Al", 0.247, 0.4662, 0.9018], ["O", 0.7135, 0.6586, 0.6279], ["Al", 0.677, 0.4598, 0.3011], ["Al", 0.1035, 0.5082, 0.1274], ["O", 0.3551, 0.4544, 0.0069], ["O", 0.032, 0.0778, 0.4529], ["O", 0.7635, 0.3016, 0.8355], ["Sc", 0.1084, 0.7245, 0.9873], ["O", 0.5997, 0.8303, 0.2535], ["N", 0.8171, 0.7504, 0.1156], ["O", 0.0001, 0.3545, 0.8977], ["O", 0.9875, 0.9129, 0.265], ["Al", 0.4301, 0.594, 0.0279], ["O", 0.2231, 0.0338, 0.271], ["N", 0.0934, 0.5371, 0.4207], ["O", 0.2987, 0.0635, 0.7653], ["O", 0.8547, 0.0986, 0.6346], ["O", 0.4886, 0.2759, 0.5382], ["Sc", 0.8835, 0.651, 0.6748], ["Al", 0.0076, 0.6721, 0.4318], ["O", 0.3358, 0.2266, 0.1633], ["N", 0.3112, 0.6287, 0.5861], ["Al", 0.3491, 0.9428, 0.2938], ["Al", 0.8463, 0.3993, 0.0956], ["Al", 0.5997, 0.369, 0.4875], ["O", 0.3004, 0.8112, 0.7222], ["O", 0.0929, 0.8653, 0.8621], ["O", 0.1253, 0.5272, 0.9735], ["Al", 0.7648, 0.1566, 0.9159], ["Al", 0.9641, 0.5129, 0.9041], ["O", 0.5401, 0.8317, 0.0266], ["O", 0.9227, 0.6953, 0.3069], ["O", 0.5668, 0.2091, 0.1536], ["O", 0.4514, 0.6671, 0.8898], ["O", 0.9727, 0.3107, 0.5249], ["Sc", 0.2583, 0.7916, 0.5045], ["O", 0.704, 0.3121, 0.6063], ["Sc", 0.6402, 0.9554, 0.373], ["Sc", 0.9947, 0.2181, 0.0098], ["Al", 0.7064, 0.1447, 0.1266], ["Al", 0.3133, 0.6661, 0.2439], ["O", 0.0652, 0.9811, 0.6701], ["N", 0.2304, 0.2286, 0.5789], ["Al", 0.8008, 0.6383, 0.2323], ["O", 0.6445, 0.1303, 0.444], ["N", 0.8192, 0.5087, 0.9821], ["Al", 0.2549, 0.1881, 0.2813], ["O", 0.3623, 0.189, 0.3908], ["Al", 0.3429, 0.2942, 0.493], ["Al", 0.5632, 0.7799, 0.8886], ["Al", 0.3755, 0.6743, 0.7414], ["Al", 0.3987, 0.558, 0.4837], ["N", 0.8134, 0.2404, 0.0567], ["O", 0.5382, 0.5062, 0.5387], ["O", 0.9184, 0.588, 0.5294], ["O", 0.906, 0.1168, 0.8651], ["O", 0.52, 0.6939, 0.6899], ["Al", 0.395, 0.8491, 0.0633], ["N", 0.0854, 0.7992, 0.4954], ["Sc", 0.801, 0.2305, 0.4832], ["O", 0.146, 0.1128, 0.9636], ["Sc", 0.2856, 0.1708, 0.8946]]}, "run_times": ["r²SCAN and HSE06 on the channel's crystal in our DFT code (4 atoms): 11 s on 16 vCPUs (Intel Xeon).", "melt, quench and vibrations of the glass with PET-MAD, 6 runs (130 atoms): 1,307 to 3,997 s each on 4 vCPUs (AMD EPYC, Intel Xeon).", "r²SCAN relaxation of the glass in our DFT code, 6 runs (130 atoms): 165 to 505 s each on 16 vCPUs (Intel Xeon).", "levels of the glass in our DFT code, once with HSE06 and twice with dielectric-dependent PBE0, 6 runs (130 atoms): 205 to 364 s each on 16 vCPUs (AMD EPYC, Intel Xeon).", "melt and quench of the insulator on the channel with PET-MAD, 10 runs (306 atoms): 1,041 to 4,025 s each on 16 vCPUs (AMD EPYC, Intel Xeon).", "r²SCAN relaxation of the stack in our DFT code, 10 runs (396 atoms): 287 to 646 s each on 16 vCPUs (AMD EPYC, Intel Xeon)."]}